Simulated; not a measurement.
{"material": "amorphous SiO₂/largely crystalline HfO₂ with an oxide layer of Tl, at 3.6×10¹⁴ cations/cm²", "family": "thinner and thicker dipole layers between amorphous silica and largely crystalline hafnia", "design": {"dopant": "Tl", "codopant": null, "share": 50, "cations": 4}, "added_cations_1e14_per_cm2": {"Tl": 3.63}, "method": "Learned potentials made this structure. NEP89 quenched the two films, and PET-MAD relaxed them, and then, with every mass set to 25 u, melted the middle of the stack at 5000 K, held it at 3200 K for 4.5 ps, cooled it to 1400 K in 9 ps and then to 100 K, and relaxed it. r²SCAN at 500 eV (PAW, Γ point, dipole correction) then relaxed it for up to 12 steps, towards 0.12 eV/Å. Atoms tagged 0 stayed where the potentials put them, and those tagged 2 moved as one body. The undoped stacks' and crystalline oxides' values were calculated beforehand in the DFT code, with the same PAW files. A threshold shift is the vacuum step of a blank, which is the same stack with a layer of HfO₂, less this stack's. The blank's layer has as many cations as this one. What HSE06 adds to the blank is taken from a blank with eight. No cell was tested for whether bonds still join the silica to the hafnia.", "check_against_measurements": "At this dose the method failed its check. With La, Al and Y, mean shifts from the blank were 0.165 V off, where predicting no shift gives 0.166, though the three came out in the measured order. From the stack with no layer, which wasn't the check's zero, they were 0.05 V off. The measured values were interpolated or scaled from other doses, and the other elements and quantities are unchecked at this one. No measured shift was compared for Tl.", "limits": "There is no silicon channel, gate metal or fixed charge, and the layer was put at the interface by hand. The potentials have no explicit long-range electrostatics. PET-MAD's energies favour large dipoles more than r²SCAN's do, so it probably exaggerates differences between layers. The slab's free faces can set its gap. The melt's height is fixed by an assumed volume for each oxide, which the added thickness mostly repeats.", "note": "This is one small glass. Its step scatters from glass to glass by 0.6 to 1.2 V, depending on the layer, so only the mean of many is a prediction. A state's shares are as the DFT code divides it among the atoms, and another division would give other shares.", "zero_of_the_shifts": "The blank only adds HfO₂ to HfO₂, which should shift nothing, yet its vacuum step lies 0.21 ± 0.05 V from that of the stack with no layer, for an unknown cause. So the zero of these shifts is unsure by about that much, and those from the blank were mostly more negative than the measured ones.", "threshold_shift_of_all_cells_V": {"mean": -0.675, "standard_error": 0.078, "cells": 127, "mean_from_the_stack_with_no_layer": -0.463}, "r2SCAN": {"vacuum_step_hafnia_less_silica_eV": -0.738, "slab_gap_eV": 4.068, "highest_filled_state_shares": {"O": 0.79, "Si": 0.0, "Hf": 0.04, "Tl": 0.17}, "lowest_empty_state_shares": {"O": 0.46, "Si": 0.0, "Hf": 0.5, "Tl": 0.03}, "threshold_shift_V": -0.534, "largest_force_left_eV_per_angstrom": 0.04, "dopants": {"Tl": {"effective_coordination_number": 4.94, "oxygen_bond_angstrom": 2.748, "share_of_its_oxygens_on_Si": 0.32, "share_of_its_oxygens_on_Hf": 0.77}}, "Si_O_Si_bridges": 45, "oxygens_on_one_Si": 6, "O_O_bonds": 0}, "structure_from_the_learned_potentials": {"cell_angstrom": [10.5, 10.5, 28.0], "elements": "O Si O O O Si Si Si Si O O Si O O O O Si O O O O O O Si O Si O O O O O Si O O O O Si O O Si O O Si O Si Si O O O Si Si Si Si O Si Si O Si O O O Si Si O O O O O O O O O O Hf O O O Hf Hf Hf O O O Hf O O O O Hf Hf Hf Hf O Hf Hf O O O O O Hf Hf O O O Hf Hf Hf O O O O O O O Hf O O O O O O O Hf O O Hf Hf Hf O O Hf O O O O Hf O O O O O O Hf Tl Tl Tl O O Tl", "tags": "100111011111110000011000110101110111101010111000010100011101000001110001222211122121211111112122112221212221222211121112211212122111221122112212111111", "positions_angstrom": [[5.3, 10.017, 12.806], [4.524, 10.298, 6.033], [1.972, 4.996, 6.579], [3.285, 0.152, 9.873], [2.323, 2.468, 10.188], [4.727, 2.951, 12.319], [3.104, 3.962, 7.15], [10.278, 6.753, 12.306], [5.659, 8.936, 11.67], [1.059, 8.798, 10.191], [8.768, 6.519, 12.872], [0.804, 9.344, 11.697], [3.742, 1.658, 12.189], [7.52, 2.737, 10.286], [4.598, 0.019, 7.671], [3.506, 0.895, 5.37], [0.924, 6.164, 7.045], [7.426, 4.479, 6.426], [9.435, 8.549, 8.743], [3.043, 6.056, 13.185], [7.298, 9.063, 11.546], [1.912, 10.171, 6.975], [0.801, 6.593, 8.614], [9.848, 1.529, 6.378], [2.642, 0.564, 14.906], [7.856, 5.219, 12.479], [3.828, 8.836, 5.809], [8.221, 1.07, 12.304], [4.62, 3.964, 6.482], [0.512, 5.481, 12.941], [2.155, 4.862, 11.084], [0.072, 7.686, 9.516], [3.237, 8.404, 8.328], [6.237, 2.53, 12.508], [6.827, 5.088, 13.675], [4.439, 3.783, 13.686], [2.74, 1.119, 11.017], [7.57, 10.186, 7.627], [8.617, 3.728, 12.465], [2.565, 8.672, 6.853], [9.766, 9.673, 12.012], [9.697, 3.078, 6.784], [7.689, 2.517, 11.871], [5.154, 7.483, 12.253], [4.154, 7.191, 13.538], [2.15, 1.126, 6.253], [9.974, 0.565, 7.691], [9.91, 5.659, 6.661], [6.497, 2.114, 7.014], [3.071, 3.938, 10.128], [7.138, 0.727, 6.443], [8.394, 10.224, 11.429], [8.919, 4.444, 7.132], [8.658, 4.427, 8.751], [4.135, 9.626, 8.956], [7.344, 4.233, 9.671], [5.194, 9.075, 10.081], [2.007, 4.904, 12.719], [6.092, 4.233, 8.629], [1.643, 0.219, 11.859], [2.488, 2.455, 7.149], [8.942, 10.105, 8.509], [6.124, 3.7, 7.085], [1.508, 7.546, 6.371], [8.492, 1.073, 5.598], [7.266, 5.277, 10.932], [8.638, 0.241, 9.935], [9.978, 6.81, 10.725], [3.309, 4.565, 8.615], [6.03, 0.002, 5.497], [0.724, 1.404, 5.521], [4.493, 3.789, 10.94], [3.422, 2.782, 20.812], [5.172, 3.898, 21.093], [10.426, 5.309, 20.611], [5.166, 5.269, 22.562], [0.351, 9.721, 16.643], [7.793, 2.684, 17.626], [6.877, 9.486, 17.726], [6.925, 1.316, 22.203], [6.923, 0.059, 20.621], [8.299, 4.222, 18.864], [1.671, 0.019, 22.575], [6.826, 5.744, 18.428], [6.92, 8.033, 20.804], [8.386, 0.114, 16.941], [1.803, 9.021, 18.976], [6.667, 4.471, 16.802], [4.602, 10.164, 14.717], [4.69, 1.366, 19.022], [9.907, 10.409, 18.318], [3.172, 2.585, 15.033], [3.411, 5.309, 20.611], [0.38, 2.842, 17.873], [8.676, 3.897, 21.096], [8.669, 5.272, 22.563], [3.426, 8.538, 13.994], [5.005, 3.492, 18.998], [8.678, 0.02, 22.573], [5.173, 0.02, 22.576], [5.17, 9.15, 21.103], [3.492, 4.803, 18.206], [3.419, 0.058, 20.619], [3.374, 9.138, 16.692], [10.425, 2.782, 20.814], [3.416, 6.56, 22.197], [1.673, 3.9, 21.1], [3.444, 8.099, 18.371], [10.424, 0.06, 20.615], [10.419, 8.034, 20.807], [5.176, 2.462, 22.622], [1.665, 7.713, 22.626], [7.292, 7.428, 17.641], [5.095, 9.405, 18.934], [1.489, 2.412, 16.26], [3.424, 1.313, 22.203], [4.927, 1.62, 14.997], [2.442, 6.463, 17.789], [9.23, 1.808, 18.71], [1.675, 2.462, 22.63], [5.17, 7.71, 22.625], [0.815, 8.002, 12.673], [3.62, 1.381, 17.528], [6.918, 6.563, 22.192], [4.892, 6.304, 18.506], [6.915, 5.308, 20.607], [5.542, 4.802, 15.12], [8.671, 9.15, 21.099], [10.425, 1.311, 22.203], [6.383, 1.203, 18.068], [4.92, 6.604, 14.86], [2.075, 0.199, 16.809], [6.927, 2.783, 20.809], [8.666, 7.712, 22.624], [3.826, 4.164, 16.292], [1.12, 1.1, 18.412], [1.668, 9.15, 21.1], [3.418, 8.033, 20.813], [9.353, 3.11, 16.491], [1.732, 3.976, 18.88], [1.669, 5.27, 22.573], [8.674, 2.463, 22.63], [8.612, 9.116, 19.044], [10.419, 6.564, 22.196], [10.382, 6.666, 18.414], [10.228, 2.135, 14.309], [8.615, 9.234, 14.897], [6.065, 9.476, 15.907], [1.989, 3.524, 13.561], [1.505, 7.514, 15.377]]}, "structure_after_r2SCAN": {"cell_angstrom": [10.5, 10.5, 28.0], "elements": "O Si O O O Si Si Si Si O O Si O O O O Si O O O O O O Si O Si O O O O O Si O O O O Si O O Si O O Si O Si Si O O O Si Si Si Si O Si Si O Si O O O Si Si O O O O O O O O O O Hf O O O Hf Hf Hf O O O Hf O O O O Hf Hf Hf Hf O Hf Hf O O O O O Hf Hf O O O Hf Hf Hf O O O O O O O Hf O O O O O O O Hf O O Hf Hf Hf O O Hf O O O O Hf O O O O O O Hf Tl Tl Tl O O Tl", "tags": "100111011111110000011000110101110111101010111000010100011101000001110001222211122121211111112122112221212221222211121112211212122111221122112212111111", "positions_angstrom": [[5.206, 10.087, 12.761], [4.524, 10.298, 6.033], [1.972, 4.996, 6.579], [3.273, 0.155, 9.862], [2.279, 2.477, 10.144], [4.621, 2.99, 12.331], [3.104, 3.962, 7.15], [10.153, 6.782, 12.281], [5.606, 8.994, 11.655], [1.035, 8.783, 10.2], [8.65, 6.582, 12.858], [0.746, 9.368, 11.687], [3.66, 1.686, 12.172], [7.47, 2.777, 10.315], [4.598, 0.019, 7.671], [3.506, 0.895, 5.37], [0.924, 6.164, 7.045], [7.426, 4.479, 6.426], [9.435, 8.549, 8.743], [2.897, 6.132, 13.102], [7.248, 9.101, 11.574], [1.912, 10.171, 6.975], [0.801, 6.593, 8.614], [9.848, 1.529, 6.378], [2.384, 0.725, 14.821], [7.718, 5.296, 12.468], [3.828, 8.836, 5.809], [8.112, 1.108, 12.293], [4.62, 3.964, 6.482], [0.378, 5.494, 12.877], [2.055, 4.887, 11.014], [0.055, 7.677, 9.516], [3.237, 8.404, 8.328], [6.128, 2.57, 12.534], [6.611, 5.241, 13.595], [4.296, 3.864, 13.656], [2.693, 1.132, 10.982], [7.57, 10.186, 7.627], [8.461, 3.798, 12.522], [2.565, 8.672, 6.853], [9.722, 9.754, 11.991], [9.697, 3.078, 6.784], [7.579, 2.566, 11.904], [5.007, 7.564, 12.191], [3.945, 7.332, 13.432], [2.15, 1.126, 6.253], [9.974, 0.565, 7.691], [9.91, 5.659, 6.661], [6.497, 2.114, 7.014], [3.014, 3.953, 10.116], [7.138, 0.727, 6.443], [8.335, 10.27, 11.422], [8.919, 4.444, 7.132], [8.658, 4.427, 8.751], [4.135, 9.626, 8.956], [7.335, 4.259, 9.667], [5.22, 9.11, 10.046], [1.882, 4.956, 12.643], [6.092, 4.233, 8.629], [1.593, 0.236, 11.809], [2.488, 2.455, 7.149], [8.942, 10.105, 8.509], [6.124, 3.7, 7.085], [1.508, 7.546, 6.371], [8.492, 1.073, 5.598], [7.222, 5.337, 10.89], [8.596, 0.255, 9.919], [9.893, 6.815, 10.695], [3.309, 4.565, 8.615], [6.03, 0.002, 5.497], [0.724, 1.404, 5.521], [4.418, 3.825, 10.946], [3.034, 3.032, 20.683], [4.784, 4.149, 20.964], [10.037, 5.559, 20.483], [4.777, 5.52, 22.433], [-0.003, 9.971, 16.492], [7.482, 2.896, 17.476], [6.531, 9.725, 17.66], [6.537, 1.566, 22.074], [6.534, 0.309, 20.492], [7.934, 4.431, 18.757], [1.283, 0.27, 22.446], [6.462, 5.948, 18.325], [6.531, 8.283, 20.675], [8.02, 0.38, 16.836], [1.429, 9.247, 18.83], [6.371, 4.664, 16.696], [4.337, 10.286, 14.61], [4.334, 1.612, 18.886], [9.567, 10.657, 18.191], [2.987, 2.719, 15.027], [3.022, 5.56, 20.483], [0.066, 3.063, 17.719], [8.288, 4.148, 20.967], [8.281, 5.522, 22.434], [3.171, 8.679, 13.812], [4.624, 3.734, 18.871], [8.289, 0.27, 22.444], [4.784, 0.27, 22.447], [4.782, 9.4, 20.974], [3.127, 5.033, 18.074], [3.031, 0.308, 20.49], [3.036, 9.291, 16.574], [10.036, 3.033, 20.685], [3.028, 6.811, 22.068], [1.284, 4.15, 20.971], [3.084, 8.3, 18.281], [10.036, 0.31, 20.486], [10.03, 8.284, 20.678], [4.788, 2.713, 22.494], [1.276, 7.963, 22.498], [6.94, 7.642, 17.596], [4.719, 9.644, 18.805], [1.209, 2.633, 16.139], [3.035, 1.563, 22.074], [4.714, 1.711, 14.938], [2.073, 6.686, 17.663], [8.922, 2.056, 18.577], [1.287, 2.712, 22.501], [4.782, 7.96, 22.496], [0.69, 8.018, 12.646], [3.304, 1.627, 17.355], [6.529, 6.813, 22.063], [4.521, 6.525, 18.386], [6.527, 5.559, 20.479], [5.29, 5.017, 15.028], [8.282, 9.401, 20.97], [10.036, 1.562, 22.074], [6.033, 1.443, 17.978], [4.708, 6.83, 14.789], [1.753, 0.367, 16.704], [6.538, 3.034, 20.68], [8.278, 7.963, 22.495], [3.563, 4.396, 16.185], [0.797, 1.315, 18.278], [1.28, 9.401, 20.971], [3.03, 8.284, 20.684], [9.046, 3.331, 16.351], [1.372, 4.208, 18.752], [1.281, 5.521, 22.445], [8.285, 2.713, 22.501], [8.256, 9.374, 18.918], [10.03, 6.815, 22.068], [9.989, 6.911, 18.295], [10.096, 2.214, 14.214], [8.294, 9.427, 14.842], [5.747, 9.62, 15.844], [1.872, 3.572, 13.468], [1.221, 7.668, 15.297]]}, "run_times": ["melt and quench of 2 cells with the learned potential PET-MAD, 64 runs (150 atoms): 1,851 to 4,333 s each on 4 vCPUs (AMD EPYC, Intel Xeon).", "r²SCAN relaxation, 127 runs (150 atoms): 107 to 1,980 s each on 16 vCPUs (AMD EPYC, Intel Xeon).", "HSE06 single point, 4 runs (150 atoms): 478 to 861 s each on 16 vCPUs (AMD EPYC, Intel Xeon)."]}